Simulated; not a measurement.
{"formula": "ZrCo4Zn", "space_group": "F-43m", "property": "surface energy and work function", "of": {"face": "(1 1 1)", "terminations": ["Zn, with Co at 0.49 Å beneath it as cut", "3 Co, with Zr at 1.47 Å beneath it as cut"]}, "method": {"name": "r²SCAN on a slab", "program": "dft", "known_error": "In our r²SCAN tests on four faces of Fe and Ni, work functions were 0.25 to 1.0 eV too low, and Fe's mean surface energy matched measurement; other magnets' are untested."}, "notes": ["The slab was started in the crystal's magnetic order, and no other was tried at the face.", "The surface stress is rough: in our test on one face of a metal, it went from 0.8 to 1.9 N/m with the mesh and the thickness.", "The moments are sizes, for each element's outermost atoms, however deep those lie. Each is within a sphere whose radius is about 0.4 of its atom's shortest bond, so a change in that bond at the face changes the value by that alone.", "The cut breaks 30.2 Co–Zn (2.81 Å), 15.1 Co–Co (2.40 Å), 15.1 Zr–Co (2.81 Å) and 5.0 Zr–Zn (2.94 Å) bonds per nm², for the two new faces together.", "The slab's two sides differ, so its energy and stress are their means, and any pair of numbers is in the order of the terminations.", "The slab is bare and stoichiometric. A learned potential (PET-OMat) chose its cut and starting positions, from which r²SCAN relaxed it, with its middle held. A reconstruction may have been missed, and no other thickness was tried.", "The remaining notes are on the crystal's structure and ground state.", "r²SCAN puts the magnetic metals Cr, Fe and Co too low in energy beside many of their compounds, so one that has been made can seem unstable, most of all where that element is among its competing phases.", "r²SCAN can give a metal moments that are too large, or that the real one lacks, and can choose the wrong order."], "structure": {"cell": {"a": 6.778}, "sites": [["Zr", "4a", 0, 0, 0], ["Co", "16e", 0.6252, 0.6252, 0.6252], ["Zn", "4c", 0.25, 0.25, 0.25]], "relaxed_in": "r²SCAN", "starting_structure": "a calculated one, made by putting other elements into a structure from the Materials Project or the Crystallography Open Database and relaxing it with the learned potential PET-OMat", "slab": {"atoms": 18, "thickness_A": 11.7, "surface_cell": {"a": 4.79, "b": 4.79, "gamma": 120.0}}}, "values": {"mean_surface_energy_J_per_m2": 2.16, "work_function_eV": [4.63, 4.7], "mean_tensile_surface_stress_averaged_over_directions_N_per_m": 0.9, "outer_atoms_move_out_from_slab_middle_A": [{"Zn": -0.22}, {"Co": -0.06}], "moment_within_spheres_of_topmost_atoms_μB": [{"Co": 1.79, "Zr": 0.4}, {"Co": 1.82, "Zr": 0.44}], "their_moment_within_spheres_in_the_crystal_μB": [{"Co": 1.68, "Zr": 0.4}, {"Co": 1.68, "Zr": 0.4}]}, "ground_state": {"method": "r²SCAN", "program": "dft", "energy_above_hull_meV_per_atom": 14, "magnetic_order": "ferromagnetic"}, "notes_on_the_results": {"notes": ["Another cut of this face gives 2.18 J/m², as the mean of its two sides."]}, "run_times": {"this_property": ["The learned potential PET-OMat, first guess at the structure, which DFT may not use (6 atoms): 14 s on 4 vCPUs (Intel Xeon).", "The learned potential PET-OMat, screening and relaxations of candidate slabs, 3 runs (at most 96 atoms): from 38 s (1 face) to 84 s (7 faces) on 16 vCPUs (Intel Xeon), summing to 2.7 min.", "r²SCAN relaxation in a fixed cell, 3 runs (spin-polarised, cell with vacuum): from 45 s (18 atoms, 64 k-points, 5 steps) to 7.2 min (36 atoms, 40 k-points, 9 steps) on 16 vCPUs, summing to 11 min.", "r²SCAN single point, 5 runs (spin-polarised): from 30 s (18 atoms, 144 k-points, cell with vacuum) to 6.6 min (36 atoms, 84 k-points, cell with vacuum) on 16 vCPUs, summing to 13 min.", "r²SCAN single point (6 atoms, 2,448 k-points, spin-polarised): 1.9 min on 4 vCPUs (Intel Xeon 6975P-C).", "r²SCAN relaxation in a fixed cell, 3 runs (spin-polarised, cell with vacuum): from 65 s (24 atoms, 64 k-points, 4 steps) to 11 min (30 atoms, 48 k-points, 13 steps) on 16 vCPUs, summing to 16 min.", "r²SCAN single point, 4 runs (spin-polarised): from 85 s (24 atoms, 144 k-points, cell with vacuum) to 6.7 min (30 atoms, 96 k-points, cell with vacuum) on 16 vCPUs, summing to 14 min.", "r²SCAN single point (6 atoms, 2,880 k-points, spin-polarised): 3.7 min on 4 vCPUs (Intel Xeon).", "Together these used 16 vCPU-hours.", "These runs were for 6 cuts of its faces together."]}}